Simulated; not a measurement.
{"formula": "Ti4FeCu", "space_group": "P4/mmm", "property": "Bader charges", "method": {"name": "r²SCAN, with Bader's analysis of the density", "program": "our DFT code", "known_error": "In our tests on over 100 crystals, our DFT code's and VASP's mean charges of an element differed by 0.01 e in the median, and by about 0.3 e at most, in perchlorates, where our DFT code's match a calculation with all the electrons."}, "notes": ["Sites are numbered by element in the order of the structure's list, and are given only where an element's atoms differ by 0.05 e or more.", "A Bader charge is not an oxidation state: in a salt it's usually smaller, and in an alloy it also counts how the atoms share the space.", "Our own script averages the atoms' charges, and gives any maximum of the density on a bond between two like atoms of a non-metal or metalloid to those atoms.", "Electrons between the atoms, as in an electride, count as an atom's unless the density has a maximum there.", "The remaining notes are on the crystal's structure and ground state.", "r²SCAN puts the magnetic metals Cr, Fe and Co too low in energy beside many of their compounds, so one that has been made can seem unstable, most of all where that element is among its competing phases."], "values": {"mean_charges_e": {"Ti": 0.66, "Fe": -1.52, "Cu": -1.13}, "charges_of_unlike_sites_e": {"Ti1": 0.44, "Ti2": 0.89}, "mean_basin_volumes_Å3": {"Ti": 13.1, "Fe": 17.5, "Cu": 18.1}}, "structure": {"cell": {"a": 2.941, "c": 10.161}, "sites": [["Ti", "2g", 0, 0, 0.3303], ["Ti", "2h", 0.5, 0.5, 0.1447], ["Fe", "1a", 0, 0, 0], ["Cu", "1d", 0.5, 0.5, 0.5]], "relaxed_in": "r²SCAN", "starting_structure": "a calculated one from the Open Quantum Materials Database"}, "ground_state": {"method": "r²SCAN", "program": "our DFT code", "energy_above_hull_meV_per_atom": 36, "magnetic_order": "none"}, "run_times": {"this_property": ["Our DFT code, r²SCAN single point with Bader charges (6 atoms, 972 k-points): 24 s on 4 vCPUs (AMD EPYC)."]}}